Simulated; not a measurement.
{"material": "amorphous Ti₀.₆Zr₀.₄O₂ on 3C-SiC", "family": "amorphous insulators on silicon, germanium and other cubic channels", "design": {"channel": "3C-SiC", "host": "Ti", "guest": "Zr", "share": 0.4, "nitrogen": 0}, "what": "one periodic stack of amorphous Ti₀.₆Zr₀.₄O₂ and 3C-SiC(001), with two interfaces", "formula": "Ti16Zr11C60O74Si70", "method": "A stack is periodic, with two abrupt interfaces on 3C-SiC(001), and has no native oxide, interlayer, hydrogen or fixed charge. Both of the channel's faces end in Si. The insulator has just enough extra anions to take the electrons of the faces' cut bonds. The insulator was melted and quenched between the faces by the learned potential PET-MAD, with every mass set to 25 u, under restraints that keep the channel whole, its back bonds free of anions, the anions apart and the film unpolarised. Then r²SCAN relaxed it for up to about eight steps at one k-point, with the channel's inner planes held, and lined up the two sides by the potentials at their atoms. The insulator's edges are medians over 6 cells of the glass alone, which PET-MAD quenched and r²SCAN relaxed. They are from PBE0 with 1/ε∞ of exact exchange, in one snapshot of PET-MAD's zero-point and 300 K vibrations. The channel's edges are HSE06's at r²SCAN's lattice, with the valence edge raised as spin–orbit coupling raises r²SCAN's. The code is our DFT code, but for the channel's lattice and spin–orbit shift and the glass's ε∞, which are VASP's.", "check_against_measurements": {"summary": "This method failed its check, against internal photoemission from one group on 12 channels and photoemission from seven groups on silicon. Between channels, a change in the insulator's conduction edge over the channel's valence edge was 0.68 eV off (root mean square), where 0.5 was allowed and predicting no change gives 0.70. A change of insulator was 0.69 eV off for electrons, against 0.64, and 0.87 for holes, against 0.92. Without silica, both were about twice as far off as predicting no change. Against internal photoemission, the conduction edges of insulators other than silica lay 0.5 eV too low on silicon, on average, and 0.5 eV too high on germanium. Barriers for holes were 0.7 eV too high on average, and Al₂O₃'s and HfO₂'s on silicon 0.9 to 2.3 eV too high. Nine of the alloy channels weren't compared, SiGe among them. The channel's gap, which the barrier for electrons subtracts, is unchecked, as are the density, the permittivity and the bonds.", "properties": {}}, "caveats": ["The potential feels no long-range field, and it sets where the ions near the interface end up, and so the interface's dipole. Melting eight pairs again in r²SCAN moved their mean barriers by up to 0.7 eV, and the standard errors leave that out.", "A stack has a gap if r²SCAN gives it over 0.3 eV at its one k-point. The others are averaged in, and the mean is unsound if they are the majority.", "By our own rule, a cell is partly crystallised if its cations' strongest Bragg peak is over half a perfect crystal's. Glassy ones have 0.15 to 0.4 of it, and some lie between.", "The hybrid's gaps of these glasses can miss those of real films by about 2 eV either way. Silica's is 9.9 eV against a measured 8.9 (Afanas'ev and Stesmans, 2000)."], "this_stack": {"electron_barrier_ev": 1.05, "hole_barrier_ev": 1.697, "r2scan_gap_at_one_k_point_ev": 2.176}, "mean_of_all_stacks": {"electron_barrier_ev": 1.123, "hole_barrier_ev": 1.625, "percent_with_a_gap": 100.0}, "partly_crystallised": false, "strongest_bragg_peak_of_the_cations": 0.298, "mean_atom_of_the_channel_faces": {"bonds_to_insulator_anions": 2.05, "bonds_to_insulator_cations": 0.0, "bonds_along_the_face": 0.0, "share_with_under_four_bonds": 0.0}, "largest_force_left_ev_angstrom": 0.088, "quench_ps": 13.8, "structure_from_learned_potential": {"lattice_angstrom": [[8.708, 4.354, 0.0], [-4.354, 8.708, 0.0], [0.0, 0.0, 30.603]], "sites_fractional": [["Si", 0.9901, 0.0, 0.4217], ["Si", 0.3072, 0.0943, 0.4336], ["Si", 0.2339, 0.3946, 0.435], ["Si", 0.5143, 0.5038, 0.4235], ["Si", 0.4263, 0.8, 0.4306], ["Si", 0.7037, 0.9018, 0.4222], ["Si", 0.5982, 0.2025, 0.4209], ["Si", 0.876, 0.2953, 0.4264], ["Si", 0.7917, 0.596, 0.423], ["Si", 0.0704, 0.7072, 0.4317], ["C", 0.2531, 0.2487, 0.3947], ["C", 0.3511, 0.945, 0.3952], ["C", 0.4566, 0.6538, 0.3911], ["C", 0.5527, 0.3541, 0.3879], ["C", 0.6503, 0.0496, 0.3885], ["C", 0.7503, 0.7499, 0.389], ["C", 0.8463, 0.4465, 0.3899], ["C", 0.9418, 0.1529, 0.3901], ["C", 0.0438, 0.8478, 0.3899], ["C", 0.1539, 0.5511, 0.4001], ["Si", 0.1014, 0.2023, 0.3574], ["Si", 0.2015, 0.8983, 0.3571], ["Si", 0.3007, 0.602, 0.3583], ["Si", 0.398, 0.2998, 0.3559], ["Si", 0.4961, 0.9979, 0.3558], ["Si", 0.6003, 0.701, 0.3542], ["Si", 0.7007, 0.4004, 0.3535], ["Si", 0.7983, 0.1005, 0.3537], ["Si", 0.899, 0.7987, 0.3539], ["Si", 0.0032, 0.4983, 0.3581], ["C", 0.15, 0.05, 0.3201], ["C", 0.45, 0.15, 0.3201], ["C", 0.35, 0.45, 0.3201], ["C", 0.65, 0.55, 0.3201], ["C", 0.55, 0.85, 0.3201], ["C", 0.85, 0.95, 0.3201], ["C", 0.75, 0.25, 0.3201], ["C", 0.05, 0.35, 0.3201], ["C", 0.95, 0.65, 0.3201], ["C", 0.25, 0.75, 0.3201], ["Si", 0.0, 0.0, 0.2845], ["Si", 0.3, 0.1, 0.2845], ["Si", 0.2, 0.4, 0.2845], ["Si", 0.5, 0.5, 0.2845], ["Si", 0.4, 0.8, 0.2845], ["Si", 0.7, 0.9, 0.2845], ["Si", 0.6, 0.2, 0.2845], ["Si", 0.9, 0.3, 0.2845], ["Si", 0.8, 0.6, 0.2845], ["Si", 0.1, 0.7, 0.2845], ["C", 0.25, 0.25, 0.249], ["C", 0.35, 0.95, 0.249], ["C", 0.45, 0.65, 0.249], ["C", 0.55, 0.35, 0.249], ["C", 0.65, 0.05, 0.249], ["C", 0.75, 0.75, 0.249], ["C", 0.85, 0.45, 0.249], ["C", 0.95, 0.15, 0.249], ["C", 0.05, 0.85, 0.249], ["C", 0.15, 0.55, 0.249], ["Si", 0.1, 0.2, 0.2134], ["Si", 0.2, 0.9, 0.2134], ["Si", 0.3, 0.6, 0.2134], ["Si", 0.4, 0.3, 0.2134], ["Si", 0.5, 1.0, 0.2134], ["Si", 0.6, 0.7, 0.2134], ["Si", 0.7, 0.4, 0.2134], ["Si", 0.8, 0.1, 0.2134], ["Si", 0.9, 0.8, 0.2134], ["Si", 1.0, 0.5, 0.2134], ["C", 0.15, 0.05, 0.1778], ["C", 0.45, 0.15, 0.1778], ["C", 0.35, 0.45, 0.1778], ["C", 0.65, 0.55, 0.1778], ["C", 0.55, 0.85, 0.1778], ["C", 0.85, 0.95, 0.1778], ["C", 0.75, 0.25, 0.1778], ["C", 0.05, 0.35, 0.1778], ["C", 0.95, 0.65, 0.1778], ["C", 0.25, 0.75, 0.1778], ["Si", 0.0, 0.0, 0.1423], ["Si", 0.3, 0.1, 0.1423], ["Si", 0.2, 0.4, 0.1423], ["Si", 0.5, 0.5, 0.1423], ["Si", 0.4, 0.8, 0.1423], ["Si", 0.7, 0.9, 0.1423], ["Si", 0.6, 0.2, 0.1423], ["Si", 0.9, 0.3, 0.1423], ["Si", 0.8, 0.6, 0.1423], ["Si", 0.1, 0.7, 0.1423], ["C", 0.25, 0.25, 0.1067], ["C", 0.35, 0.95, 0.1067], ["C", 0.45, 0.65, 0.1067], ["C", 0.55, 0.35, 0.1067], ["C", 0.65, 0.05, 0.1067], ["C", 0.75, 0.75, 0.1067], ["C", 0.85, 0.45, 0.1067], ["C", 0.95, 0.15, 0.1067], ["C", 0.05, 0.85, 0.1067], ["C", 0.15, 0.55, 0.1067], ["Si", 0.0976, 0.2023, 0.0722], ["Si", 0.1999, 0.8995, 0.0682], ["Si", 0.3017, 0.6005, 0.0715], ["Si", 0.401, 0.2955, 0.0724], ["Si", 0.496, 0.9951, 0.0693], ["Si", 0.5988, 0.6995, 0.0708], ["Si", 0.6998, 0.4009, 0.0728], ["Si", 0.7991, 0.1025, 0.0717], ["Si", 0.9028, 0.8044, 0.07], ["Si", 0.9985, 0.5057, 0.0725], ["C", 0.1442, 0.0573, 0.033], ["C", 0.4455, 0.1461, 0.0341], ["C", 0.3539, 0.4459, 0.0391], ["C", 0.6532, 0.548, 0.0372], ["C", 0.5453, 0.8444, 0.032], ["C", 0.8505, 0.957, 0.0337], ["C", 0.7469, 0.2532, 0.0372], ["C", 0.0454, 0.3552, 0.0389], ["C", 0.9529, 0.6545, 0.0346], ["C", 0.2535, 0.745, 0.0319], ["Si", 0.9846, 0.0418, 0.9982], ["Si", 0.288, 0.126, 0.9977], ["Si", 0.2, 0.4019, 0.007], ["Si", 0.5076, 0.479, 0.0042], ["Si", 0.4087, 0.7611, 0.9924], ["Si", 0.6988, 0.9004, 0.0003], ["Si", 0.6011, 0.194, 0.0018], ["Si", 0.8912, 0.3246, 0.004], ["Si", 0.798, 0.6084, 0.0019], ["Si", 0.1077, 0.6768, 0.9973], ["O", 0.6872, 0.2393, 0.6126], ["O", 0.3698, 0.814, 0.9445], ["Zr", 0.7686, 0.3391, 0.8188], ["O", 0.1135, 0.3386, 0.7324], ["O", 0.0963, 0.9928, 0.8713], ["O", 0.1352, 0.0276, 0.626], ["Ti", 0.3044, 0.1376, 0.6126], ["O", 0.812, 0.1892, 0.7789], ["O", 0.865, 0.2567, 0.87], ["O", 0.2112, 0.302, 0.6318], ["Zr", 0.9235, 0.0724, 0.8923], ["Zr", 0.2117, 0.6503, 0.7271], ["O", 0.903, 0.3636, 0.6588], ["O", 0.6467, 0.9581, 0.7969], ["Ti", 0.5429, 0.597, 0.6989], ["Ti", 0.3661, 0.2835, 0.528], ["O", 0.9284, 0.637, 0.4498], ["O", 0.2432, 0.2745, 0.9773], ["O", 0.9991, 0.0446, 0.5189], ["O", 0.5126, 0.6593, 0.5487], ["O", 0.2129, 0.317, 0.4839], ["Zr", 0.9145, 0.3123, 0.7228], ["O", 0.4273, 0.7449, 0.7017], ["Ti", 0.8491, 0.3585, 0.6028], ["O", 0.7001, 0.0082, 0.5357], ["O", 0.547, 0.7197, 0.8462], ["Ti", 0.6453, 0.184, 0.5525], ["O", 0.0066, 0.9822, 0.9495], ["O", 0.8216, 0.7217, 0.8101], ["O", 0.2064, 0.522, 0.6723], ["Zr", 0.1308, 0.8148, 0.6088], ["O", 0.5182, 0.0353, 0.7191], ["O", 0.2975, 0.6255, 0.7846], ["O", 0.4244, 0.4622, 0.7221], ["O", 0.3161, 0.4382, 0.5572], ["O", 0.8444, 0.4555, 0.7691], ["O", 0.712, 0.991, 0.6682], ["O", 0.9762, 0.8556, 0.6579], ["O", 0.6537, 0.5494, 0.4505], ["O", 0.8457, 0.4638, 0.9765], ["Zr", 0.2822, 0.3275, 0.695], ["O", 0.7439, 0.6431, 0.6908], ["O", 0.6959, 0.2386, 0.7054], ["O", 0.8333, 0.2487, 0.5485], ["O", 0.5419, 0.5488, 0.64], ["O", 0.4348, 0.2269, 0.6563], ["Ti", 0.1738, 0.4927, 0.6114], ["O", 0.0266, 0.386, 0.5774], ["O", 0.4523, 0.1563, 0.5724], ["O", 0.1551, 0.5287, 0.9773], ["O", 0.4608, 0.1704, 0.4472], ["O", 0.9753, 0.8303, 0.5652], ["O", 0.9696, 0.3365, 0.4669], ["Ti", 0.9419, 0.6367, 0.5541], ["Zr", 0.3178, 0.6533, 0.5326], ["O", 0.7821, 0.9409, 0.8786], ["O", 0.3889, 0.9672, 0.6373], ["O", 0.932, 0.1916, 0.9743], ["Ti", 0.8469, 0.9073, 0.5218], ["O", 0.0872, 0.7525, 0.9517], ["O", 0.554, 0.3385, 0.9767], ["Ti", 0.3788, 0.9404, 0.6943], ["O", 0.5781, 0.4021, 0.8256], ["Ti", 0.6958, 0.8335, 0.8361], ["O", 0.1009, 0.8074, 0.474], ["O", 0.6168, 0.6258, 0.7586], ["O", 0.7337, 0.2405, 0.4495], ["O", 0.3232, 0.0312, 0.4857], ["O", 0.3832, 0.4606, 0.4538], ["O", 0.7504, 0.7536, 0.976], ["Ti", 0.17, 0.9535, 0.5062], ["O", 0.8465, 0.9474, 0.4518], ["O", 0.213, 0.1727, 0.554], ["O", 0.0998, 0.5961, 0.5285], ["O", 0.2732, 0.6561, 0.6021], ["O", 0.7824, 0.5202, 0.5791], ["O", 0.2921, 0.0491, 0.952], ["Ti", 0.0833, 0.0082, 0.686], ["O", 0.013, 0.6475, 0.739], ["O", 0.4656, 0.61, 0.9755], ["O", 0.2434, 0.1022, 0.7021], ["Ti", 0.625, 0.6283, 0.5937], ["O", 0.9453, 0.1005, 0.7117], ["O", 0.2465, 0.8544, 0.5519], ["Zr", 0.192, 0.9013, 0.9223], ["Ti", 0.8312, 0.6625, 0.7528], ["O", 0.1939, 0.8523, 0.705], ["O", 0.71, 0.7787, 0.6136], ["Ti", 0.7948, 0.8183, 0.6666], ["O", 0.8046, 0.7294, 0.5193], ["O", 0.5552, 0.3055, 0.5186], ["O", 0.6529, 0.05, 0.9755], ["O", 0.1251, 0.0586, 0.4466], ["O", 0.0234, 0.6235, 0.6126], ["O", 0.5729, 0.8578, 0.4516], ["Ti", 0.6083, 0.1562, 0.6628], ["Zr", 0.7248, 0.0343, 0.7414], ["O", 0.3484, 0.7352, 0.4719], ["Zr", 0.4883, 0.5778, 0.8046], ["Zr", 0.0346, 0.2545, 0.5243], ["O", 0.8148, 0.8505, 0.7317]]}, "structure_after_r2scan": {"lattice_angstrom": [[8.708, 4.354, 0.0], [-4.354, 8.708, 0.0], [0.0, 0.0, 30.603]], "sites_fractional": [["Si", 0.9917, 1.0, 0.4209], ["Si", 0.3083, 0.095, 0.4334], ["Si", 0.2338, 0.394, 0.4348], ["Si", 0.515, 0.5028, 0.4226], ["Si", 0.4281, 0.7987, 0.4312], ["Si", 0.7051, 0.9021, 0.422], ["Si", 0.6003, 0.2027, 0.4206], ["Si", 0.879, 0.2957, 0.4269], ["Si", 0.7918, 0.5959, 0.4228], ["Si", 0.0697, 0.7056, 0.4307], ["C", 0.2526, 0.2485, 0.3947], ["C", 0.3519, 0.9438, 0.3959], ["C", 0.4566, 0.6537, 0.3913], ["C", 0.5537, 0.3533, 0.3876], ["C", 0.6518, 0.0495, 0.3885], ["C", 0.7509, 0.7501, 0.389], ["C", 0.8474, 0.4462, 0.3902], ["C", 0.9435, 0.1534, 0.3902], ["C", 0.0438, 0.8469, 0.3896], ["C", 0.1539, 0.5507, 0.4001], ["Si", 0.1019, 0.2023, 0.3573], ["Si", 0.2018, 0.8982, 0.3573], ["Si", 0.3008, 0.6017, 0.3584], ["Si", 0.3985, 0.2998, 0.3559], ["Si", 0.4971, 0.9976, 0.3562], ["Si", 0.6003, 0.7014, 0.3544], ["Si", 0.7016, 0.4001, 0.3536], ["Si", 0.7992, 0.1011, 0.3538], ["Si", 0.8991, 0.7986, 0.3538], ["Si", 0.003, 0.4985, 0.3581], ["C", 0.15, 0.05, 0.3201], ["C", 0.45, 0.15, 0.3201], ["C", 0.35, 0.45, 0.3201], ["C", 0.65, 0.55, 0.3201], ["C", 0.55, 0.85, 0.3201], ["C", 0.85, 0.95, 0.3201], ["C", 0.75, 0.25, 0.3201], ["C", 0.05, 0.35, 0.3201], ["C", 0.95, 0.65, 0.3201], ["C", 0.25, 0.75, 0.3201], ["Si", 0.0, 0.0, 0.2845], ["Si", 0.3, 0.1, 0.2845], ["Si", 0.2, 0.4, 0.2845], ["Si", 0.5, 0.5, 0.2845], ["Si", 0.4, 0.8, 0.2845], ["Si", 0.7, 0.9, 0.2845], ["Si", 0.6, 0.2, 0.2845], ["Si", 0.9, 0.3, 0.2845], ["Si", 0.8, 0.6, 0.2845], ["Si", 0.1, 0.7, 0.2845], ["C", 0.25, 0.25, 0.249], ["C", 0.35, 0.95, 0.249], ["C", 0.45, 0.65, 0.249], ["C", 0.55, 0.35, 0.249], ["C", 0.65, 0.05, 0.249], ["C", 0.75, 0.75, 0.249], ["C", 0.85, 0.45, 0.249], ["C", 0.95, 0.15, 0.249], ["C", 0.05, 0.85, 0.249], ["C", 0.15, 0.55, 0.249], ["Si", 0.1, 0.2, 0.2134], ["Si", 0.2, 0.9, 0.2134], ["Si", 0.3, 0.6, 0.2134], ["Si", 0.4, 0.3, 0.2134], ["Si", 0.5, 1.0, 0.2134], ["Si", 0.6, 0.7, 0.2134], ["Si", 0.7, 0.4, 0.2134], ["Si", 0.8, 0.1, 0.2134], ["Si", 0.9, 0.8, 0.2134], ["Si", 1.0, 0.5, 0.2134], ["C", 0.15, 0.05, 0.1778], ["C", 0.45, 0.15, 0.1778], ["C", 0.35, 0.45, 0.1778], ["C", 0.65, 0.55, 0.1778], ["C", 0.55, 0.85, 0.1778], ["C", 0.85, 0.95, 0.1778], ["C", 0.75, 0.25, 0.1778], ["C", 0.05, 0.35, 0.1778], ["C", 0.95, 0.65, 0.1778], ["C", 0.25, 0.75, 0.1778], ["Si", 0.0, 0.0, 0.1423], ["Si", 0.3, 0.1, 0.1423], ["Si", 0.2, 0.4, 0.1423], ["Si", 0.5, 0.5, 0.1423], ["Si", 0.4, 0.8, 0.1423], ["Si", 0.7, 0.9, 0.1423], ["Si", 0.6, 0.2, 0.1423], ["Si", 0.9, 0.3, 0.1423], ["Si", 0.8, 0.6, 0.1423], ["Si", 0.1, 0.7, 0.1423], ["C", 0.25, 0.25, 0.1067], ["C", 0.35, 0.95, 0.1067], ["C", 0.45, 0.65, 0.1067], ["C", 0.55, 0.35, 0.1067], ["C", 0.65, 0.05, 0.1067], ["C", 0.75, 0.75, 0.1067], ["C", 0.85, 0.45, 0.1067], ["C", 0.95, 0.15, 0.1067], ["C", 0.05, 0.85, 0.1067], ["C", 0.15, 0.55, 0.1067], ["Si", 0.0978, 0.2025, 0.0724], ["Si", 0.2003, 0.899, 0.0683], ["Si", 0.3017, 0.6005, 0.071], ["Si", 0.4008, 0.2961, 0.0725], ["Si", 0.4966, 0.9949, 0.0694], ["Si", 0.5989, 0.6991, 0.0706], ["Si", 0.7002, 0.4004, 0.0726], ["Si", 0.7994, 0.1021, 0.0716], ["Si", 0.9031, 0.8034, 0.0699], ["Si", 0.9989, 0.5049, 0.0721], ["C", 0.1454, 0.0579, 0.0344], ["C", 0.4463, 0.1469, 0.0349], ["C", 0.3534, 0.4453, 0.0389], ["C", 0.6532, 0.5471, 0.0371], ["C", 0.5459, 0.8442, 0.0318], ["C", 0.8511, 0.9563, 0.0337], ["C", 0.7477, 0.2525, 0.0369], ["C", 0.0453, 0.3537, 0.0384], ["C", 0.9535, 0.6539, 0.0341], ["C", 0.2536, 0.7456, 0.0311], ["Si", 0.9884, 0.0394, 0.9997], ["Si", 0.2897, 0.1243, 0.9991], ["Si", 0.2003, 0.3999, 0.0066], ["Si", 0.5075, 0.4782, 0.0041], ["Si", 0.4105, 0.7606, 0.9917], ["Si", 0.6992, 0.9001, 0.0001], ["Si", 0.6007, 0.1936, 0.0021], ["Si", 0.8914, 0.323, 0.0036], ["Si", 0.7981, 0.6072, 0.0018], ["Si", 0.1083, 0.676, 0.9962], ["O", 0.698, 0.2399, 0.6165], ["O", 0.3768, 0.8092, 0.9427], ["Zr", 0.7907, 0.3593, 0.8229], ["O", 0.1216, 0.3468, 0.7372], ["O", 0.1096, 0.0121, 0.874], ["O", 0.1782, 0.0223, 0.6307], ["Ti", 0.3196, 0.1629, 0.6182], ["O", 0.8284, 0.2094, 0.7815], ["O", 0.8888, 0.2785, 0.8729], ["O", 0.2193, 0.3248, 0.6367], ["Zr", 0.9443, 0.0959, 0.8984], ["Zr", 0.2359, 0.6744, 0.7372], ["O", 0.9218, 0.3808, 0.6602], ["O", 0.6748, 0.9724, 0.8024], ["Ti", 0.555, 0.6229, 0.7074], ["Ti", 0.3762, 0.2819, 0.5269], ["O", 0.9278, 0.6375, 0.4498], ["O", 0.2431, 0.2706, 0.9773], ["O", 0.0129, 0.049, 0.5202], ["O", 0.5074, 0.6911, 0.5597], ["O", 0.2138, 0.3169, 0.4841], ["Zr", 0.924, 0.3261, 0.7249], ["O", 0.4433, 0.7724, 0.7077], ["Ti", 0.8514, 0.3653, 0.6053], ["O", 0.7065, 0.0089, 0.5375], ["O", 0.5726, 0.744, 0.8554], ["Ti", 0.6539, 0.1834, 0.5553], ["O", 0.0221, 0.9807, 0.9519], ["O", 0.8425, 0.7343, 0.8174], ["O", 0.1964, 0.545, 0.6815], ["Zr", 0.1285, 0.8232, 0.6088], ["O", 0.5286, 0.0599, 0.7312], ["O", 0.318, 0.6555, 0.7953], ["O", 0.4174, 0.4999, 0.7283], ["O", 0.352, 0.4475, 0.5478], ["O", 0.8594, 0.4731, 0.7706], ["O", 0.7177, 0.9937, 0.6761], ["O", 0.995, 0.8753, 0.6618], ["O", 0.6534, 0.5496, 0.4498], ["O", 0.8453, 0.4624, 0.9762], ["Zr", 0.2899, 0.3523, 0.7001], ["O", 0.76, 0.6597, 0.6987], ["O", 0.7122, 0.2448, 0.7066], ["O", 0.8424, 0.2502, 0.5524], ["O", 0.5521, 0.5704, 0.6487], ["O", 0.4505, 0.2663, 0.6617], ["Ti", 0.1458, 0.5103, 0.6241], ["O", 0.0273, 0.3995, 0.5801], ["O", 0.4625, 0.1693, 0.5771], ["O", 0.1551, 0.5263, 0.9769], ["O", 0.462, 0.1693, 0.4463], ["O", 0.9704, 0.8411, 0.5675], ["O", 0.9708, 0.3332, 0.4685], ["Ti", 0.9353, 0.6443, 0.5569], ["Zr", 0.3243, 0.6552, 0.5355], ["O", 0.8017, 0.9644, 0.8849], ["O", 0.4468, 0.016, 0.6482], ["O", 0.9324, 0.1889, 0.9733], ["Ti", 0.8532, 0.9135, 0.5215], ["O", 0.0913, 0.7487, 0.9497], ["O", 0.554, 0.3376, 0.9768], ["Ti", 0.398, 0.971, 0.7029], ["O", 0.6024, 0.4243, 0.8311], ["Ti", 0.7214, 0.8538, 0.8433], ["O", 0.1043, 0.8018, 0.4737], ["O", 0.6275, 0.6464, 0.7663], ["O", 0.7355, 0.2408, 0.4489], ["O", 0.3216, 0.0454, 0.4882], ["O", 0.3837, 0.4589, 0.4523], ["O", 0.7508, 0.7525, 0.9761], ["Ti", 0.1743, 0.9485, 0.5046], ["O", 0.8489, 0.9489, 0.4518], ["O", 0.2226, 0.1975, 0.5603], ["O", 0.0948, 0.6092, 0.5329], ["O", 0.2588, 0.6504, 0.6053], ["O", 0.7758, 0.5246, 0.5817], ["O", 0.3011, 0.0399, 0.9553], ["Ti", 0.1035, 0.0175, 0.6915], ["O", 0.0377, 0.6692, 0.7493], ["O", 0.4663, 0.6085, 0.9753], ["O", 0.2611, 0.1266, 0.7031], ["Ti", 0.6292, 0.6434, 0.6007], ["O", 0.9637, 0.1138, 0.7142], ["O", 0.2454, 0.8576, 0.5533], ["Zr", 0.2005, 0.8988, 0.9222], ["Ti", 0.8539, 0.6807, 0.76], ["O", 0.213, 0.8799, 0.7178], ["O", 0.7297, 0.7849, 0.6194], ["Ti", 0.8117, 0.8299, 0.6728], ["O", 0.8074, 0.736, 0.52], ["O", 0.5697, 0.2917, 0.5176], ["O", 0.6521, 0.0501, 0.976], ["O", 0.1291, 0.0526, 0.4457], ["O", 0.0049, 0.641, 0.6181], ["O", 0.5749, 0.8586, 0.4516], ["Ti", 0.6094, 0.1638, 0.6657], ["Zr", 0.7434, 0.0497, 0.7457], ["O", 0.3544, 0.7389, 0.4748], ["Zr", 0.5075, 0.6023, 0.8155], ["Zr", 0.0433, 0.2626, 0.5269], ["O", 0.8406, 0.8659, 0.7373]]}, "definitions": "The barrier for holes is the channel's valence edge less the insulator's, and that for electrons is the insulator's conduction edge less the channel's. By our own rule, the glass's valence edge passes over one filled level for every 20 anions, which in oxides usually puts it 0.2 to 0.7 eV under the highest, and with nitrogen can put it further. Its conduction edge passes over up to as many empty levels that are spread over fewer than ten atoms.", "run_times": ["r²SCAN and HSE06 on the channel's crystal in our DFT code (8 atoms): 9 s on 16 vCPUs (AMD EPYC).", "melt, quench and vibrations of the glass with PET-MAD, 6 runs (105 atoms): 2,243 to 2,755 s each on 4 vCPUs (AMD EPYC).", "r²SCAN relaxation of the glass in our DFT code, 6 runs (105 atoms): 144 to 437 s each on 16 vCPUs (AMD EPYC, Intel Xeon).", "levels of the glass in our DFT code, once with HSE06 and twice with dielectric-dependent PBE0, 6 runs (105 atoms): 324 to 544 s each on 16 vCPUs (AMD EPYC, Intel Xeon).", "melt and quench of the insulator on the channel with PET-MAD, 10 runs (231 atoms): 785 to 1,268 s each on 16 vCPUs (AMD EPYC, Intel Xeon).", "r²SCAN relaxation of the stack in our DFT code, 10 runs (231 atoms): 111 to 194 s each on 16 vCPUs (AMD EPYC, Intel Xeon)."]}